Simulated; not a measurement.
{"property": "adsorption energy", "adsorbate": "ClF3", "adsorbate_name": "chlorine trifluoride", "adsorbate_formula": "ClF3", "surface": "TiN(111), with a full layer of O in the places of the next N", "series": ["Adsorption of fluorinating gases on TiN(111), with a full layer of O in the places of the next N, changing the gas", "Adsorption of the compounds MF3 on TiN(111), with a full layer of O in the places of the next N, changing the central atom M", "Adsorption of ClF3 on TiN(111), changing how the surface is ended"], "definition": "The energy of the slab with one adsorbate, less those of the relaxed clean slab and the free adsorbate, so that a negative one means binding. It has no zero-point, thermal or spin–orbit term.", "method": "Plane-wave PAW DFT, with a dipole correction and Gaussian smearing of 0.2 eV, extrapolated to none. r²SCAN+rVV10 relaxed the slabs at a cutoff of 570 eV with a shifted 2×2 mesh, and their energies are single points with a shifted 3×3 mesh. rev-vdW-DF2 and vdW-DF2 each relaxed the lowest structure and its references again, with no search of its own (so a looser form may be lower in it) and with the slab scaled to its own lattice, at 510 eV (570 for vdW-DF2). The free adsorbate is in a box, at Γ with 0.01 eV of smearing. The DFT code's cutoffs are the middle of a smooth edge, and its single points have its search for lower electronic states. The slab's runs have no spin.", "slab": "The slab was cut from the bulk crystal, with 7 atomic layers, of which 4 are Ti. The lowest 3 are held at the bulk's places. A held layer of O covers its back. Its cell has 48 Ti, 36 N and 24 O, and one adsorbate on one side, which is 1.08 per nm².", "search": "The learned potential PET-MAD with D3 and another learned potential proposed poses from 208 starts and 48 further moves. DFT took a few steps in 13 trials, and went on to relax 7. The search was for the whole molecule, and didn't look for its reactions, whose products may lie much lower. Starts were put in contact, so a barrier may lie between the gas and a structure here.", "known_errors": "This sort of face wasn't checked against measurements. On others r²SCAN+rVV10 mostly bound small adsorbates too strongly, with mean errors of 23% for atoms, radicals and CO on bare metals, 31% for other molecules there and 41% on bare conducting compounds. Against the RPA on its own structures, on Cu, Ru, Mo and TiN, r²SCAN+rVV10 bound molecules more strongly by 0.42 eV on average (44%, in 38 cases), and atoms and radicals by 0.45 eV (12%, in 17). rev-vdW-DF2 did so by 21% and 13%. In 70 random cases, two searches that were at least as thorough as this one differed by over 0.05 eV in five (by up to 1.2 eV, or about 50%), and in a sixth only one of them found a minimum with the molecule whole. So a lower structure is missed in a few per cent or more. In 25 cases, 1.3 to 2 times the area moved the energy by 0.02 eV on average (1%), and 0.19 at most. On ten metallic faces two more held layers moved CO's and O's energies by 0.06 eV on average (2%), and by 0.13 at most.", "notes": ["The full, ordered layer is an idealised ending."], "adsorption_energy_eV": {"r²SCAN+rVV10": -0.37, "rev-vdW-DF2": -0.32, "vdW-DF2": -0.43}, "agreement": "The 3 functionals agree on the sign. They span 0.11 eV, or 30% of r²SCAN+rVV10's value.", "lower_product_from_another_start": {"about": "So in r²SCAN+rVV10 the whole adsorbate is at best metastable. The barrier to this wasn't calculated and may be high, and other products may lie lower.", "binding": "It is split into ClF (with no bond to the surface) and 2 × F (bonded to the surface's Ti). Within the adsorbate 2 Cl–F bonds opened. Within the slab 6 Ti–N bonds opened.", "energy_from_the_same_zero_eV": {"r²SCAN+rVV10": -6.96, "rev-vdW-DF2": -6.38, "vdW-DF2": -8.27}}, "in_r²SCAN+rVV10": {"geometry": {"about": "A bond here is a distance within 0.4 Å of the sum of two covalent radii, or 0.3 Å with H.", "binding": "No atom of it is within bonding distance of the surface, and it has no ordinary hydrogen bond.", "pair_that_comes_nearest_to_a_bond_ang": {"adsorbate Cl to surface O": 2.53}, "height_of_its_lowest_F_over_the_outermost_O_ang": 2.54, "its_most_changed_bonds_free_and_adsorbed_ang": {"Cl–F": [[1.713, 1.736], [1.713, 1.733], [1.614, 1.625]]}, "largest_move_in_the_slab_but_for_H_ang": {"Ti": 0.04}, "shortest_distance_to_its_periodic_images_ang": 6.88}, "parts_of_the_energy_eV": {"straining_the_slab": 0.02, "straining_the_adsorbate": 0.01, "joining_the_two_in_those_shapes": -0.4}, "rVV10's_term_within_the_whole_eV": -0.2, "bader_charges_e": {"net_on_the_adsorbate's_atoms": -0.07}, "dipole_of_the_free_adsorbate_debye": 0.57, "work_function_clean_and_covered_eV": [5.64, 6.13], "vibrations": {"about": "Harmonic and unscaled. The slab is fixed. Modes against the surface are rough, and those under 100 cm⁻¹ aren't listed.", "free_per_cm": [741, 699, 522, 418, 326, 309], "adsorbed_per_cm": [698, 651, 505, 383, 342, 299, 101], "change_of_zero_point_energy_on_adsorption_eV": 0.01}, "other_relaxed_structures": [{"binding": "No atom of it is within bonding distance of the surface, and it has no ordinary hydrogen bond.", "energy_from_the_same_zero_eV": -0.31}], "structure": {"about": "In Å, from the slab's nearest atom, with z along the outward normal.", "cell_ang": [[10.347, 0.0, 0.0], [-5.174, 8.961, 0.0], [0.0, 0.0, 30.0]], "adsorbate": ["Cl -0.05 0.04 2.52", "F -0.87 1.57 2.60", "F -0.05 0.00 4.15", "F 0.76 -1.49 2.52"], "nearest_atoms_of_the_slab": ["O 0.00 0.00 0.00", "O 0.00 -3.00 -0.02", "O 0.00 2.99 -0.02", "O 2.60 -1.50 -0.02", "O -2.59 1.49 -0.02", "Ti 0.87 -1.50 -0.94", "Ti -1.72 0.00 -0.97", "Ti -1.71 2.98 -0.91", "Ti 0.87 1.50 -0.97", "O -2.59 -1.50 -0.01"]}}, "as_the_other_functionals_relaxed_it": {"rev-vdW-DF2": {"lattice_longer_by_percent": 0.1, "distance_from_its_Cl_to_O_ang": 2.54}, "vdW-DF2": {"lattice_longer_by_percent": 2.5, "distance_from_its_Cl_to_O_ang": 2.57, "note": "Relaxed again without the adsorbate, its slab ended 0.02 eV below its first form in this functional, and its energies count from that lower one."}}, "orbital_levels_from_the_vacuum_eV": {"about": "An empty level within 1.2 eV of the vacuum is left out.", "r²SCAN+rVV10": {"free_adsorbate": {"highest_filled": -8.42, "lowest_empty": -4.98}}}, "runs_below": "They are those on the slab with its adsorbate, and any that ran out of memory. The references' had like inputs, and are left out with their warnings. The first steps were stopped after six on purpose, which the DFT code can call a failure.", "run_times": ["relaxations with a learned potential, and not DFT (112 atoms): 18 s on one shared H100.", "search for poses with the learned potential PET-MAD-S 1.6.0 and D3 (112 atoms): 1,237 s on 16 vCPUs (AMD EPYC).", "r²SCAN+rVV10 first steps from several poses in the DFT code, 4 runs (112 atoms): 623 to 1,392 s each on 8 vCPUs (AMD EPYC, Intel Xeon).", "r²SCAN+rVV10 relaxation, 6 runs (112 atoms): 69 to 324 s each on 8 vCPUs (AMD EPYC, Intel Xeon).", "r²SCAN+rVV10 forces at displaced structures, for vibrations, in the DFT code (112 atoms): 1,581 s on 8 vCPUs (AMD EPYC).", "run in the DFT code that needed more memory, 2 runs: 558 to 589 s each on 8 vCPUs (AMD EPYC).", "r²SCAN+rVV10 single point (112 atoms): 1,262 s on 16 vCPUs (Intel Xeon).", "r²SCAN+rVV10 single point, 4 runs (112 atoms): 434 to 887 s each on 8 vCPUs (AMD EPYC, Intel Xeon).", "rev-vdW-DF2 relaxation, 2 runs (112 atoms): 152 to 216 s each on 8 vCPUs (AMD EPYC, Intel Xeon).", "rev-vdW-DF2 single point, 2 runs (112 atoms): 96 to 135 s each on 8 vCPUs (AMD EPYC).", "vdW-DF2 relaxation, 2 runs (112 atoms): 350 to 911 s each on 8 vCPUs (Intel Xeon).", "vdW-DF2 single point, 2 runs (112 atoms): 131 to 243 s each on 8 vCPUs (AMD EPYC, Intel Xeon)."]}